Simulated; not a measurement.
{"formula": "SrVO3", "space_group": "I4/mcm", "property": "band gap", "method": {"name": "HSE06, without phonons or spin–orbit coupling", "program": "dft", "known_error": "In our tests on seven magnetic oxides of Ti or V, HSE06's gap was 0.9 to 2.2 eV wider than the measured one."}, "notes": ["Whether the gap is direct is judged in the zone of the magnetic cell, which is twice as large as the crystal's primitive cell and folds its bands.", "HSE06 can hold up moments and open a false gap in a compound that is really a metal, as many with one d electron or a mixed valence are.", "The remaining notes are on the crystal's structure and ground state.", "r²SCAN+U can choose the wrong magnetic order, or give one to a crystal that really has none.", "A U can give moments to a compound with one d electron that really has none, as it does the metal SrVO₃, and VO₂, whose ions really pair.", "With a U, an order of the d orbitals can distort a crystal far more than it really does."], "structure": {"cell": {"a": 5.403, "c": 7.871}, "sites": [["Sr", "4a", 0, 0, 0.25], ["V", "4d", 0, 0.5, 0], ["O", "4b", 0, 0.5, 0.25], ["O", "8h", 0.2416, 0.7416, 0]], "relaxed_in": "r²SCAN+U (U = 1 eV on V)", "starting_structure": "a calculated one from the Open Quantum Materials Database"}, "values": {"band_gap_eV": 1.47, "gap_type": "direct", "least_direct_gap_eV": 1.47, "sizes_of_the_largest_moments_within_atomic_spheres_μB": {"V": 0.76}}, "ground_state": {"method": "r²SCAN+U", "program": "dft", "energy_above_hull_meV_per_atom": 0, "band_gap_eV": 0.09, "magnetic_order": "antiferromagnetic"}, "notes_on_the_results": {"notes": ["The remaining notes are on the crystal's structure and ground state.", "The crystal's relaxation began in space group R-3c with 10 atoms in the primitive cell, and didn't keep that symmetry, though it ended within 0.03 Å of some that it had lacked."]}, "run_times": {"this_property": ["HSE06 single point with band energies, 2 runs (20 atoms, 32 k-points, spin-polarised): 50 s (bands at 3 k-points) and 74 s (bands at 7 k-points) on 16 vCPUs (AMD EPYC)."]}}